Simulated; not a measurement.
{"formula": "KB3O5", "space_group": "C2/c", "property": "lattice thermal conductivity", "of": {"temperature_K": 300}, "method": {"name": "the phonons' Boltzmann equation with three-phonon, four-phonon and isotope scattering, and wave-like tunnelling between branches, on forces from r²SCAN", "program": "The DFT code, phono3py 4.13 and FourPhonon 1.3, with our own scripts for the force constants", "known_error": "In our test of r²SCAN near 300 K on 44 crystals that are bonded in three dimensions, it lay typically 13% above single crystals' measured values and 50% above polycrystals', and one in ten was off by a factor of 2."}, "notes": ["The crystal is taken as perfectly ordered, and any mixing of its elements on one kind of site, as in a solid solution, would usually lower the conductivity, and greatly if their masses differ widely.", "The conductivity is a mean over directions, for the perfect lattice as it is at 0 K, whether or not that survives to this temperature.", "The force constants were fitted to the forces in 70 randomly displaced supercells, with Born charges found by perturbation theory with r²SCAN.", "The strongest bonds set the cubic forces' share, which says little of a loosely held atom.", "The carriers' medians are weighted by the heat that each mode carries, and that of the free path needn't be the product of the other two. These medians follow whichever modes still carry the heat, so more scattering can raise them.", "The carriers' speed along a direction is only its part that way, and the figures that name no direction are of the mean.", "Branches are counted from the lowest at each wavevector.", "The phonons' mesh has 150 wavevectors, and a listed mode's share of the heat is that of all its equivalent wavevectors together. The modes nearest Γ also stand for the longer waves that the mesh misses, so their shares, and those of the lowest frequencies, depend on the mesh. The four-phonon rates are sampled at random, so the lifetime and share of a mode that is scattered mostly that way can be far off.", "Tunnelling between branches is in the conductivity, and is left out of the shares of the heat and of the medians.", "An element's sites are numbered in the order in which the structure lists them.", "Wavevectors q are in the reciprocal axes of the conventional cell.", "The remaining notes are on the crystal's structure and ground state.", "The gap in r²SCAN is typically 20 to 30% too narrow, by our tests."], "values": {"conductivity_W_per_m_K": 2.9, "conductivity_by_axis_W_per_m_K": {"a": 2.6, "b": 2.8, "c": 3.8}, "principal_conductivities_W_per_m_K": [1.5, 2.8, 4.3], "isotopically_pure_conductivity_W_per_m_K": 2.9, "conductivity_in_100_nm_grains_W_per_m_K": 2.6, "conductivity_by_axis_within_one_100_nm_grain_W_per_m_K": {"a": 2.4, "b": 2.6, "c": 3.3}, "frequency_below_which_heat_is_carried_in_100_nm_grains_cm-1": {"50%": 182, "90%": 581}, "percent_of_heat_by_the_lowest_three_branches_in_100_nm_grains": 26, "lattice_thermal_diffusivity_mm2_per_s": 1.3, "isochoric_heat_capacity_MJ_per_m3_K": 2.15, "heat_carriers": {"median_free_path_nm": 3.6, "median_speed_km_per_s": 2.5, "median_lifetime_ps": 1.5, "percent_of_heat_capacity_that_carries_half_the_heat": 4.5}, "heat_carriers_along_the_best_direction": {"median_speed_km_per_s": 2.5, "median_lifetime_ps": 1.7, "percent_of_heat_capacity_that_carries_half_the_heat": 1.7}, "heat_carriers_along_the_worst_direction": {"median_speed_km_per_s": 1.4, "median_lifetime_ps": 1.5, "percent_of_heat_capacity_that_carries_half_the_heat": 2.7}, "frequency_below_which_heat_is_carried_cm-1": {"50%": 150, "90%": 565}, "percent_of_heat_by_frequency_cm-1": {"0 to 100": 43, "100 to 200": 15, "200 to 300": 12, "300 to 400": 8, "400 to 500": 7, "500 to 600": 8, "600 to 700": 3, "over 700": 5}, "percent_of_heat_by_branch": {"1": 9, "2": 15, "3": 9, "4": 7, "5": 2, "6": 2, "7 to 108": 56}, "modes_that_carry_the_most_heat": [{"branch": 2, "at": "q = (0, 0, 1/5)", "equivalent_wavevectors": 2, "frequency_cm-1": 33, "speed_km_per_s": 5.5, "lifetime_ps": 19, "percent_of_heat": 5.5}, {"branch": 3, "at": "q = (0, 0, 1/5)", "equivalent_wavevectors": 2, "frequency_cm-1": 54, "speed_km_per_s": 7.8, "lifetime_ps": 7.3, "percent_of_heat": 4.1}, {"branch": 3, "at": "q = (0, 1/5, 0)", "equivalent_wavevectors": 2, "frequency_cm-1": 61, "speed_km_per_s": 6.9, "lifetime_ps": 5.9, "percent_of_heat": 2.6}, {"branch": 2, "at": "q = (1/3, 1/5, 0)", "equivalent_wavevectors": 4, "frequency_cm-1": 60, "speed_km_per_s": 4.1, "lifetime_ps": 5.4, "percent_of_heat": 2.1}, {"branch": 2, "at": "q = (0, 1/5, 0)", "equivalent_wavevectors": 2, "frequency_cm-1": 50, "speed_km_per_s": 6.1, "lifetime_ps": 5.3, "percent_of_heat": 1.9}, {"branch": 2, "at": "q = (0, 1/5, 1/5)", "equivalent_wavevectors": 4, "frequency_cm-1": 52, "speed_km_per_s": 4.3, "lifetime_ps": 5.9, "percent_of_heat": 1.9}, {"branch": 1, "at": "q = (0, 1/5, 1/5)", "equivalent_wavevectors": 4, "frequency_cm-1": 41, "speed_km_per_s": 3.7, "lifetime_ps": 7.6, "percent_of_heat": 1.8}, {"branch": 1, "at": "q = (0, 0, 1/5)", "equivalent_wavevectors": 2, "frequency_cm-1": 31, "speed_km_per_s": 4.4, "lifetime_ps": 9.0, "percent_of_heat": 1.6}], "heat_capacity_weighted_anharmonic_linewidth_percent_of_frequency": 2.5, "cubic_forces_at_classical_thermal_displacements_percent_of_harmonic": 11, "four_phonon_percent_of_heat_carrying_phonons_scattering": 16, "tunnelling_percent_of_conductivity": 20}, "structure": {"cell": {"a": 9.624, "b": 8.777, "c": 9.083, "beta": 104.3}, "sites": [["K", "8f", 0.0796, 0.1622, 0.4426], ["B", "8f", 0.0762, 0.4584, 0.9358], ["B", "8f", 0.1738, 0.2426, 0.8178], ["B", "8f", 0.2078, 0.4981, 0.2394], ["O", "8f", 0.0811, 0.4857, 0.1013], ["O", "8f", 0.0867, 0.2981, 0.9052], ["O", "8f", 0.166, 0.4473, 0.3737], ["O", "8f", 0.1761, 0.0886, 0.7955], ["O", "8f", 0.2478, 0.1594, 0.247]], "relaxed_in": "r²SCAN", "starting_structure": "a calculated one from the Materials Project"}, "ground_state": {"method": "r²SCAN", "program": "dft", "energy_above_hull_meV_per_atom": 5, "magnetic_order": "none"}, "notes_on_the_results": {"notes": ["The direction of the lowest principal value lies 25° from the normal to b and c.", "The conductivity would be 20% higher without four-phonon scattering, and unchanged in the relaxation-time approximation.", "Our own correction for the longest sound waves, which phono3py's mesh samples poorly, gives 8% of the conductivity.", "The grains' walls are taken to scatter every phonon. The conductivity in grains includes 0.59 W/(m K) of tunnelling, which was calculated again with the walls' scattering added to the modes' widths. The values by axis within one grain include tunnelling.", "Tunnelling isn't calculated again for the mean values without four-phonon scattering and with one isotope of each element, but is held at 0.58 W/(m K).", "By the fitted force constants, the lowest optical mode at Γ is 65 cm⁻¹, with 81% of its kinetic energy on K and 14% on O; and the lowest mode of the waves that double the cell, at the zone-boundary point q = (1, 0, 0), is 46 cm⁻¹, with 56% of its kinetic energy on O (19% on O5 and 12% on O4), 31% on K and 14% on B. A mode can be low because its atoms are heavy, so these shares needn't show which atom is held most loosely.", "A separate calculation of its harmonic spectrum, by frozen waves, found no imaginary mode at its own wavevectors."]}, "run_times": {"this_property": ["Drawing of randomly displaced supercells: 5 s on 4 vCPUs (AMD EPYC).", "r²SCAN single point, 74 runs: from 5 s (108 atoms, 4 k-points) to 38 s (180 atoms, 6 k-points) on 16 vCPUs, summing to 19 min.", "r²SCAN DFPT permittivity and Born charges with their ground state (36 atoms, 30 k-points, further k-points of its own for the field's response): 22 s on 16 vCPUs (AMD EPYC).", "phono3py and FourPhonon, phonon Boltzmann transport with three-phonon scattering and randomly sampled four-phonon processes, after a fit of force constants to given forces (36 atoms, 150 three-phonon q-points): 16 min on 16 vCPUs (AMD EPYC).", "Together these used 9.3 vCPU-hours."]}}